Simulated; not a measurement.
{"formula": "AgCrZrS4", "space_group": "Imma", "property": "infrared spectrum", "method": {"name": "r²SCAN, from the harmonic vibrations at Γ and the Born charges, with those charges from Berry phases, and with the electronic permittivity in PBEsol+U (U = 2.8 eV on Cr)", "program": "dft", "known_error": "In our tests of r²SCAN on 200 measured infrared and Raman lines of 41 crystals, half of the frequencies were within 1.6% and nine in ten within 7%, soft ones worst, but no intensity was compared with a measurement; none of those tests was on a magnet."}, "notes": ["By symmetry, the optical modes are 5Ag + 2B1g + 4B2g + 4B3g, seen in Raman spectra alone; 8B1u + 6B2u + 6B3u, seen in infrared spectra alone; and 4Au, seen in neither.", "Only a few kinds of bond are examined in naming a mode's motion, so it may also stretch others.", "The lines are at their harmonic, transverse frequencies. Stability away from Γ wasn't calculated. Intensities are areas, averaged over directions and for a mole of the formula as it's written. A relative one has the largest as 100, and is null where symmetry forbids the line. Brackets give the direction of the field that is absorbed. Only the main shares of the kinetic energy are given.", "The remaining notes are on the crystal's structure and ground state.", "r²SCAN can choose the wrong magnetic order, or give one to a crystal that really has none."], "caution": "Some of these results are doubtful; see the notes after them.", "values": {"infrared_active_lines": 20, "strongest_line_cm-1": 160, "its_intensity_km_per_mol": 744, "total_intensity_km_per_mol": 3735, "highest_polar_longitudinal_frequency_cm-1": 369, "lines": [{"frequency_cm-1": 49, "symmetry": "Au", "relative_intensity": null, "raman_active": false, "kinetic_energy": "Zr 88%"}, {"frequency_cm-1": 49, "symmetry": "B2u (∥ b)", "relative_intensity": 17, "raman_active": false, "kinetic_energy": "Zr 54%, Ag 28%"}, {"frequency_cm-1": 66, "symmetry": "B2u (∥ b)", "relative_intensity": 0, "raman_active": false, "kinetic_energy": "Zr 67%, S 16%"}, {"frequency_cm-1": 72, "symmetry": "B3u (∥ a)", "relative_intensity": 2, "raman_active": false, "kinetic_energy": "Ag 54%, S 27%, Cr 16%"}, {"frequency_cm-1": 77, "symmetry": "Ag", "relative_intensity": null, "raman_active": true, "kinetic_energy": "Ag 96%"}, {"frequency_cm-1": 78, "symmetry": "B1u (∥ c)", "relative_intensity": 2, "raman_active": false, "kinetic_energy": "Ag 58%, Zr 26%"}, {"frequency_cm-1": 79, "symmetry": "B2g", "relative_intensity": null, "raman_active": true, "kinetic_energy": "Ag 97%"}, {"frequency_cm-1": 86, "symmetry": "B3g", "relative_intensity": null, "raman_active": true, "kinetic_energy": "Ag 93%"}, {"frequency_cm-1": 97, "symmetry": "B3u (∥ a)", "relative_intensity": 5, "raman_active": false, "kinetic_energy": "S 40%, Cr 34%, Zr 25%"}, {"frequency_cm-1": 116, "symmetry": "B1u (∥ c)", "relative_intensity": 33, "raman_active": false, "kinetic_energy": "Zr 45%, Cr 29%, S 22%"}, {"frequency_cm-1": 136, "symmetry": "Au", "relative_intensity": null, "raman_active": false, "kinetic_energy": "S 51%, Cr 47%"}, {"frequency_cm-1": 160, "symmetry": "B2u (∥ b)", "relative_intensity": 100, "raman_active": false, "kinetic_energy": "S 34%, Zr 28%, Ag 25%"}, {"frequency_cm-1": 176, "symmetry": "B3u (∥ a)", "relative_intensity": 5, "raman_active": false, "kinetic_energy": "S 36%, Zr 27%, Cr 21%"}, {"frequency_cm-1": 185, "symmetry": "B1u (∥ c)", "relative_intensity": 42, "raman_active": false, "kinetic_energy": "Zr 71%, S 18%"}, {"frequency_cm-1": 210, "symmetry": "B2u (∥ b)", "relative_intensity": 33, "raman_active": false, "kinetic_energy": "S 69%, Zr 16%"}, {"frequency_cm-1": 213, "symmetry": "B2g", "relative_intensity": null, "raman_active": true, "kinetic_energy": "S 99%", "motion": "stretches Cr–S"}, {"frequency_cm-1": 226, "symmetry": "B1g", "relative_intensity": null, "raman_active": true, "kinetic_energy": "S 100%", "motion": "stretches Cr–S"}, {"frequency_cm-1": 232, "symmetry": "B1u (∥ c)", "relative_intensity": 18, "raman_active": false, "kinetic_energy": "S 48%, Cr 43%"}, {"frequency_cm-1": 235, "symmetry": "B3u (∥ a)", "relative_intensity": 51, "raman_active": false, "kinetic_energy": "S 49%, Cr 45%", "motion": "stretches Cr–S"}, {"frequency_cm-1": 239, "symmetry": "Ag", "relative_intensity": null, "raman_active": true, "kinetic_energy": "S 99%", "motion": "stretches Cr–S"}, {"frequency_cm-1": 242, "symmetry": "B3g", "relative_intensity": null, "raman_active": true, "kinetic_energy": "S 99%"}, {"frequency_cm-1": 247, "symmetry": "B1g", "relative_intensity": null, "raman_active": true, "kinetic_energy": "S 100%"}, {"frequency_cm-1": 252, "symmetry": "Au", "relative_intensity": null, "raman_active": false, "kinetic_energy": "S 58%, Cr 37%", "motion": "stretches Cr–S"}, {"frequency_cm-1": 255, "symmetry": "B2u (∥ b)", "relative_intensity": 44, "raman_active": false, "kinetic_energy": "S 66%, Cr 30%"}, {"frequency_cm-1": 260, "symmetry": "B1u (∥ c)", "relative_intensity": 11, "raman_active": false, "kinetic_energy": "S 51%, Cr 45%", "motion": "stretches Cr–S"}, {"frequency_cm-1": 267, "symmetry": "Au", "relative_intensity": null, "raman_active": false, "kinetic_energy": "S 80%, Cr 16%", "motion": "stretches Cr–S"}, {"frequency_cm-1": 268, "symmetry": "B1u (∥ c)", "relative_intensity": 38, "raman_active": false, "kinetic_energy": "S 66%, Cr 29%", "motion": "stretches Cr–S"}, {"frequency_cm-1": 269, "symmetry": "B2g", "relative_intensity": null, "raman_active": true, "kinetic_energy": "S 100%"}, {"frequency_cm-1": 269, "symmetry": "B3u (∥ a)", "relative_intensity": 53, "raman_active": false, "kinetic_energy": "Cr 53%, S 46%", "motion": "stretches Cr–S"}, {"frequency_cm-1": 284, "symmetry": "Ag", "relative_intensity": null, "raman_active": true, "kinetic_energy": "S 100%"}, {"frequency_cm-1": 286, "symmetry": "B3g", "relative_intensity": null, "raman_active": true, "kinetic_energy": "S 97%"}, {"frequency_cm-1": 312, "symmetry": "B2g", "relative_intensity": null, "raman_active": true, "kinetic_energy": "S 98%", "motion": "stretches Ag–S"}, {"frequency_cm-1": 324, "symmetry": "Ag", "relative_intensity": null, "raman_active": true, "kinetic_energy": "S 98%", "motion": "stretches Ag–S"}, {"frequency_cm-1": 330, "symmetry": "B3u (∥ a)", "relative_intensity": 26, "raman_active": false, "kinetic_energy": "S 66%, Cr 17%, Zr 16%", "motion": "stretches Ag–S and Cr–S"}, {"frequency_cm-1": 342, "symmetry": "B3g", "relative_intensity": null, "raman_active": true, "kinetic_energy": "S 98%"}, {"frequency_cm-1": 345, "symmetry": "B1u (∥ c)", "relative_intensity": 15, "raman_active": false, "kinetic_energy": "S 64%, Cr 26%", "motion": "stretches Cr–S and Ag–S"}, {"frequency_cm-1": 350, "symmetry": "B2u (∥ b)", "relative_intensity": 5, "raman_active": false, "kinetic_energy": "S 67%, Cr 25%", "motion": "stretches Cr–S and Ag–S"}, {"frequency_cm-1": 367, "symmetry": "B1u (∥ c)", "relative_intensity": 3, "raman_active": false, "kinetic_energy": "S 85%", "motion": "stretches Ag–S"}, {"frequency_cm-1": 372, "symmetry": "Ag", "relative_intensity": null, "raman_active": true, "kinetic_energy": "S 100%", "motion": "stretches Ag–S"}]}, "structure": {"cell": {"a": 7.366, "b": 7.526, "c": 10.395}, "sites": [["Ag", "4e", 0, 0.25, 0.6388], ["Cr", "4c", 0.25, 0.25, 0.25], ["Zr", "4a", 0, 0, 0], ["S", "8h", 0, 0.0364, 0.2455], ["S", "8i", 0.2371, 0.25, 0.0138]], "relaxed_in": "r²SCAN", "starting_structure": "a calculated one from the Materials Project"}, "ground_state": {"method": "r²SCAN", "program": "dft", "energy_above_hull_meV_per_atom": 6, "magnetic_order": "antiferromagnetic"}, "notes_on_the_results": {"notes": ["HSE06 gave no electronic permittivity. One of its runs stopped before its end. So PBEsol stood in for HSE06, with a U of 2.8 eV on Cr. In our tests PBEsol+U's value was 8 to 34% above HSE06's in seven magnets, and 81% in one with a narrow gap, so it doesn't compare well with another crystal's in HSE06.", "The Born charges, as means over directions and each element's atoms, are 0.93 for Ag, 2.19 for Cr, 6.00 for Zr and −2.28 for S. A line's dipole needn't follow from the mean Born charges, since their principal values run from 1.16 to 4.03 for Cr, from 4.42 to 8.97 for Zr and from −3.15 to −1.31 for S.", "The remaining notes are on the crystal's structure and ground state.", "Learned potentials relaxed some other structures of this formula and put them higher, and DFT didn't calculate them, so one may still be lower.", "Without a U, the gap in r²SCAN of a compound with moments on an open d shell can be several times too narrow."]}, "run_times": {"this_property": ["r²SCAN finite-difference Γ-point phonons with their ground state (28 atoms, 36 k-points, spin-polarised): 13 min on 16 vCPUs (AMD EPYC).", "r²SCAN single point with Berry-phase polarisation, 16 runs (28 atoms, 100 k-points, spin-polarised): 37 s to 1.9 min each on 16 vCPUs (AMD EPYC), summing to 21 min.", "HSE06 single point (28 atoms, 3×3×3 k-mesh, spin-polarised): 1.9 min on 16 vCPUs (AMD EPYC).", "HSE06 DFPT permittivity and Born charges with their ground state, unfinished (28 atoms, 3×3×3 k-mesh, spin-polarised): 10 h on 32 vCPUs (AMD EPYC).", "PBEsol+U single point (28 atoms, 3×3×3 k-mesh, spin-polarised): 22 s on 4 vCPUs (AMD EPYC).", "PBEsol+U single point (28 atoms, 72 k-points, spin-polarised): 23 s on 16 vCPUs (AMD EPYC).", "PBEsol+U single point with band energies, 2 runs (28 atoms, 72 k-points, spin-polarised): 18 s (bands at 4 k-points) and 55 s (bands at 72 k-points) on 16 vCPUs (AMD EPYC).", "PBEsol+U DFPT permittivity and Born charges with their ground state (28 atoms, 72 k-points, further k-points of its own for the field's response, spin-polarised): 6.5 min on 16 vCPUs (AMD EPYC).", "Together these used 332 vCPU-hours."]}}